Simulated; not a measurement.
{"material": "ZrC on O-terminated diamond(001)", "family": "contacts to diamond", "design": {"semiconductor": "diamond", "face": "(001)", "contact": "ZrC", "termination": "O"}, "name": "ZrC on O-terminated diamond(001)", "semiconductor": "diamond", "semiconductor_face": "(001)", "contact": "ZrC", "contact_structure": "rock salt", "contact_space_group": "Fm-3m", "spin": "none, so any magnetic order is left out", "terminating_element": "O", "segregated_element": null, "method": "Periodic cells of alternating semiconductor and contact, each with two interfaces and its own orientation of the contact, which takes the strain. The learned potential PET-MAD chose each cell's endings and arrangement. Our DFT code then relaxed all but the semiconductor's middle in r²SCAN (PAW, 480 eV). A barrier joins r²SCAN's Fermi level to the bulk's HSE06 band edges through the electrostatic potential in that middle, with spin–orbit coupling in the valence edge. It and the interface energy are means of the cell's two interfaces. The interface energy is against the bulk semiconductor and the strained contact, whose strain energy is the learned potential's, at the chemical potentials given, which are in the middle of any range that is left free, and against the pure element for any added atoms. That with no reservoir has each cell at the potentials that favour it least, of those that the two crystals allow. A relaxation has settled once its forces are under 0.12 eV/Å and the next step promises under 0.03 eV, or once they are under 0.35 eV/Å and two steps have gained under 0.03 eV.", "check_against_measurements": {"summary": "This method failed its comparison with measurements on such contacts. Against published hole barriers of 38 contacts on bare or terminated diamond, it was 0.62 eV off (root mean square), and 0.31 eV too high on average. The difference between two contacts or terminations was 0.66 eV off, which ties with the 0.67 eV of predicting none. Compounds and interface energies are unchecked. That comparison came before terminated faces were made to keep their order, and a rerun of most of those cases was no better. The calculated gap is 5.30 eV, against a measured 5.47 (as quoted by Baumann and Nemanich, Journal of Applied Physics 83, 2072, 1998). So these values are this method's, and aren't known to be a real contact's.", "properties": {}}, "notes": ["with one cell, the barrier is that of the arrangement found, and another search could give a different one", "the interface energy includes the added atoms' binding, against their own gas or crystal, so it can be negative", "every interface is clean and at 0 K; the search lets the outer 3 to 4 Å of each crystal mix, which for a reactive metal can take up most or all of the contact, as that may be only 11 Å thick", "the search is short and can miss the lowest arrangement, and the barriers have no image lowering or band bending", "the k-mesh is shifted to leave out the zone's centre, so states at a band's very edge aren't sampled; a negative barrier means that the Fermi level lies in the band, and its size is rough", "VASP supplied the band edges' small steps from the k-mesh to the true extrema, and the spin–orbit shift", "each face has one terminating atom for each of its outer atoms, and the search favoured arrangements that keep that layer on it under the contact"], "electron_barrier_eV": 2.94, "hole_barrier_eV": 2.36, "hse06_band_gap_eV": 5.3, "interface_energy_J_per_m2": -4.12, "interface_energy_with_no_reservoir_J_per_m2": -4.12, "values_are": "means over the cells", "cells_without_a_result": 0, "barrier_standard_error_eV": 0.52, "barrier_standard_error_is": "from the 0.52 eV by which such a contact's cells usually scatter", "chemical_potentials_against_the_elements_eV": {"C": 0.0, "Zr": -2.13}, "cells": [{"contact_face": "(100)", "contact_strains_percent": [6.9, 6.9], "area_angstrom2": 25.4, "formula": "C99O8Zr12", "electron_barrier_eV": 2.94, "hole_barrier_eV": 2.36, "interface_energy_J_per_m2": -4.12, "k_mesh": [6, 6, 1], "largest_force_eV_per_angstrom": 0.334, "relaxation_settled": true, "thickest_mixed_layer_angstrom": 0.0, "contact_atoms": 23, "contact_atoms_over_3.6_angstrom_from_the_semiconductors": 19, "structure_from_the_learned_potential": {"lattice_angstrom": [[5.035, 0.0, 0.0], [0.0, 5.035, 0.0], [1.263, -1.8, 35.716]], "species": ["Zr", "Zr", "C", "C", "C", "Zr", "Zr", "O", "O", "O", "O", "C", "C", "C", "C", "C", "C", "C", "C", "C", "C", "C", "C", "C", "C", "C", "C", "C", "C", "C", "C", "C", "C", "C", "C", "C", "C", "C", "C", "C", "C", "C", "C", "C", "C", "C", "C", "C", "C", "C", "C", "C", "C", "C", "C", "C", "C", "C", "C", "C", "C", "C", "C", "C", "C", "C", "C", "C", "C", "C", "C", "C", "C", "C", "C", "C", "C", "C", "C", "C", "C", "C", "C", "C", "C", "C", "C", "C", "C", "C", "C", "C", "C", "C", "C", "C", "C", "C", "C", "O", "O", "O", "O", "Zr", "Zr", "C", "C", "Zr", "Zr", "C", "C", "C", "C", "Zr", "Zr", "C", "C", "Zr", "Zr"], "cartesian_positions_angstrom": [[0.309, 4.699, -13.902], [2.717, 2.058, -13.902], [0.4, 1.98, -13.725], [2.754, 4.647, -13.582], [3.548, 3.841, -12.709], [4.86, 2.57, -11.513], [2.509, 4.986, -11.114], [1.166, 1.299, -10.2], [1.115, 3.768, -10.2], [3.773, 1.246, -10.154], [3.711, 3.72, -10.052], [0.798, 1.258, -8.863], [0.786, 3.772, -8.839], [4.199, 1.251, -8.829], [4.191, 3.76, -8.777], [1.173, -0.004, -8.042], [1.164, 2.509, -8.036], [3.856, -0.003, -8.003], [3.847, 2.499, -7.988], [2.5, 2.508, -7.195], [2.514, -0.002, -7.203], [0.003, -0.0, -7.037], [-0.001, 2.502, -7.03], [2.509, 3.773, -6.276], [2.506, 1.25, -6.27], [0.001, 1.248, -6.17], [0.002, 3.77, -6.181], [3.76, 3.772, -5.344], [1.266, 1.256, -5.33], [3.758, 1.256, -5.334], [1.268, 3.772, -5.34], [1.272, -0.008, -4.451], [3.764, 5.029, -4.45], [3.764, 2.516, -4.449], [1.272, 2.517, -4.448], [2.518, 2.518, -3.561], [2.518, 0.0, -3.561], [0.0, 2.518, -3.561], [0.0, 0.0, -3.561], [2.518, 3.777, -2.67], [2.518, 1.259, -2.67], [0.0, 3.777, -2.67], [0.0, 1.259, -2.67], [3.777, 1.259, -1.78], [3.777, 3.777, -1.78], [1.259, 1.259, -1.78], [1.259, 3.777, -1.78], [3.777, 2.518, -0.89], [3.777, 5.036, -0.89], [1.259, 2.518, -0.89], [1.259, 5.036, -0.89], [0.0, 0.0, 0.0], [0.0, 2.518, 0.0], [2.518, 0.0, 0.0], [2.518, 2.518, 0.0], [0.0, 1.259, 0.89], [0.0, 3.777, 0.89], [2.518, 1.259, 0.89], [2.518, 3.777, 0.89], [1.259, 3.777, 1.78], [1.259, 1.259, 1.78], [3.777, 3.777, 1.78], [3.777, 1.259, 1.78], [1.259, 0.0, 2.67], [1.259, 2.518, 2.67], [3.777, 0.0, 2.67], [3.777, 2.518, 2.67], [2.518, 2.518, 3.561], [2.518, 0.0, 3.561], [5.036, 2.518, 3.561], [5.036, 0.0, 3.561], [2.507, 1.258, 4.446], [2.508, 3.778, 4.446], [-0.003, 1.26, 4.454], [-0.01, 3.773, 4.454], [1.265, 1.259, 5.34], [3.757, 1.26, 5.338], [3.754, 3.783, 5.34], [1.262, 3.78, 5.345], [3.752, 5.037, 6.231], [1.266, 2.515, 6.229], [3.751, 2.523, 6.227], [1.261, 0.006, 6.236], [-0.006, 2.518, 7.072], [5.021, 5.038, 7.079], [2.507, 2.526, 7.174], [2.51, 5.042, 7.171], [-0.009, 1.262, 7.932], [5.026, 3.776, 7.93], [2.513, 1.263, 8.094], [2.511, 3.785, 8.094], [1.17, 1.256, 8.91], [3.851, 1.272, 8.91], [1.17, 3.78, 8.911], [3.851, 3.783, 8.91], [4.186, 0.009, 9.707], [0.829, 2.518, 9.712], [0.797, 5.027, 9.731], [4.214, 2.535, 9.729], [3.733, 0.055, 10.994], [1.276, 2.47, 11.002], [3.857, 2.559, 11.09], [1.147, 5.005, 11.095], [2.522, 3.801, 12.135], [-0.004, 1.279, 12.276], [3.632, 4.907, 13.753], [1.197, 2.463, 13.787], [1.554, 0.282, 15.124], [4.053, 2.823, 15.118], [4.038, 0.265, 15.033], [1.513, 2.773, 15.101], [4.061, 2.812, 17.329], [1.55, 0.289, 17.323], [4.06, 0.294, 17.332], [1.544, 2.812, 17.347], [1.528, 2.799, 19.642], [4.069, 0.298, 19.626], [1.529, 0.312, 19.609], [4.078, 2.802, 19.564]]}, "structure_relaxed_in_r2scan": {"lattice_angstrom": [[5.035, 0.0, 0.0], [0.0, 5.035, 0.0], [1.313, -1.839, 35.704]], "species": ["Zr", "Zr", "C", "C", "C", "Zr", "Zr", "O", "O", "O", "O", "C", "C", "C", "C", "C", "C", "C", "C", "C", "C", "C", "C", "C", "C", "C", "C", "C", "C", "C", "C", "C", "C", "C", "C", "C", "C", "C", "C", "C", "C", "C", "C", "C", "C", "C", "C", "C", "C", "C", "C", "C", "C", "C", "C", "C", "C", "C", "C", "C", "C", "C", "C", "C", "C", "C", "C", "C", "C", "C", "C", "C", "C", "C", "C", "C", "C", "C", "C", "C", "C", "C", "C", "C", "C", "C", "C", "C", "C", "C", "C", "C", "C", "C", "C", "C", "C", "C", "C", "O", "O", "O", "O", "Zr", "Zr", "C", "C", "Zr", "Zr", "C", "C", "C", "C", "Zr", "Zr", "C", "C", "Zr", "Zr"], "cartesian_positions_angstrom": [[0.324, 4.773, -13.892], [2.675, 2.106, -13.882], [0.399, 2.015, -13.696], [2.715, 4.723, -13.567], [3.569, 3.904, -12.762], [4.87, 2.576, -11.523], [2.52, 4.975, -11.152], [1.147, 1.305, -10.217], [1.138, 3.779, -10.193], [3.753, 1.254, -10.146], [3.736, 3.733, -10.069], [0.796, 1.265, -8.877], [0.794, 3.775, -8.847], [4.197, 1.255, -8.832], [4.198, 3.771, -8.792], [1.173, 0.003, -8.05], [1.176, 2.516, -8.038], [3.849, 0.004, -8.004], [3.852, 2.51, -7.995], [2.511, 2.51, -7.202], [2.507, 0.008, -7.209], [0.004, 0.008, -7.043], [0.004, 2.508, -7.034], [2.509, 3.78, -6.289], [2.514, 1.257, -6.271], [0.008, 1.255, -6.174], [0.006, 3.778, -6.188], [3.763, 3.775, -5.352], [1.274, 1.259, -5.328], [3.767, 1.26, -5.335], [1.273, 3.774, -5.341], [1.271, -0.005, -4.448], [3.764, 5.031, -4.454], [3.764, 2.523, -4.451], [1.271, 2.522, -4.445], [2.518, 2.518, -3.561], [2.518, 0.0, -3.561], [0.0, 2.518, -3.561], [0.0, 0.0, -3.561], [2.518, 3.777, -2.67], [2.518, 1.259, -2.67], [0.0, 3.777, -2.67], [0.0, 1.259, -2.67], [3.777, 1.259, -1.78], [3.777, 3.777, -1.78], [1.259, 1.259, -1.78], [1.259, 3.777, -1.78], [3.777, 2.518, -0.89], [3.777, 5.036, -0.89], [1.259, 2.518, -0.89], [1.259, 5.036, -0.89], [0.0, 0.0, 0.0], [0.0, 2.518, 0.0], [2.518, 0.0, 0.0], [2.518, 2.518, 0.0], [0.0, 1.259, 0.89], [0.0, 3.777, 0.89], [2.518, 1.259, 0.89], [2.518, 3.777, 0.89], [1.259, 3.777, 1.78], [1.259, 1.259, 1.78], [3.777, 3.777, 1.78], [3.777, 1.259, 1.78], [1.259, 0.0, 2.67], [1.259, 2.518, 2.67], [3.777, 0.0, 2.67], [3.777, 2.518, 2.67], [2.518, 2.518, 3.561], [2.518, 0.0, 3.561], [5.036, 2.518, 3.561], [5.036, 0.0, 3.561], [2.518, 1.259, 4.447], [2.516, 3.777, 4.447], [0.001, 1.259, 4.454], [0.001, 3.777, 4.455], [1.272, 1.257, 5.34], [3.764, 1.258, 5.344], [3.762, 3.779, 5.338], [1.272, 3.779, 5.345], [3.766, 5.032, 6.231], [1.274, 2.515, 6.228], [3.764, 2.522, 6.228], [1.271, 0.004, 6.235], [0.003, 2.52, 7.071], [5.034, 5.038, 7.079], [2.517, 2.521, 7.17], [2.52, 5.037, 7.17], [-0.001, 1.265, 7.93], [5.036, 3.775, 7.93], [2.509, 1.261, 8.097], [2.522, 3.78, 8.097], [1.174, 1.25, 8.918], [3.85, 1.26, 8.904], [1.182, 3.779, 8.914], [3.856, 3.773, 8.909], [4.196, -0.001, 9.704], [0.824, 2.518, 9.718], [0.804, 5.026, 9.744], [4.213, 2.522, 9.733], [3.737, 0.031, 10.982], [1.258, 2.479, 11.01], [3.842, 2.537, 11.086], [1.164, 5.019, 11.102], [2.544, 3.82, 12.135], [0.002, 1.277, 12.322], [3.596, 4.883, 13.761], [1.151, 2.41, 13.816], [1.571, 0.293, 15.144], [4.072, 2.834, 15.144], [4.039, 0.263, 15.043], [1.536, 2.774, 15.109], [4.087, 2.827, 17.351], [1.57, 0.31, 17.346], [4.092, 0.312, 17.322], [1.568, 2.821, 17.336], [1.548, 2.81, 19.649], [4.092, 0.305, 19.639], [1.571, 0.34, 19.583], [4.128, 2.829, 19.56]]}}], "run_times": ["structure search with the learned potential PET-MAD, 5 runs (119 to 228 atoms): 1,059 to 2,091 s each on 16 vCPUs (AMD EPYC).", "r²SCAN relaxation in our DFT code (119 atoms): 153 s on 16 vCPUs (AMD EPYC).", "r²SCAN single point in our DFT code (119 atoms): 153 s on 16 vCPUs (AMD EPYC)."]}